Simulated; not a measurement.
{"formula": "BaRuSb2", "space_group": "Cmcm", "property": "Bader charges", "method": {"name": "r²SCAN+rVV10, with Bader's analysis of the density", "program": "our DFT code", "known_error": "In our tests on over 100 crystals, our DFT code's and VASP's mean charges of an element differed by 0.01 e in the median, and by about 0.3 e at most, in perchlorates, where our DFT code's match a calculation with all the electrons."}, "notes": ["Sites are numbered by element in the order of the structure's list, and are given only where an element's atoms differ by 0.05 e or more.", "A Bader charge is not an oxidation state: in a salt it's usually smaller, and in an alloy it also counts how the atoms share the space.", "Our own script averages the atoms' charges, and gives any maximum of the density on a bond between two like atoms of a non-metal or metalloid to those atoms.", "Electrons between the atoms, as in an electride, count as an atom's unless the density has a maximum there.", "The values leave out spin–orbit coupling."], "structure": {"cell": {"a": 4.818, "b": 18.463, "c": 4.872}, "sites": [["Ba", "4c", 0, 0.1061, 0.25], ["Ru", "4c", 0, 0.3124, 0.25], ["Sb", "4c", 0, 0.45, 0.25], ["Sb", "4c", 0, 0.7486, 0.25]], "relaxed_in": "r²SCAN+rVV10", "starting_structure": "a calculated one from the Alexandria database"}, "values": {"mean_charges_e": {"Ba": 1.26, "Ru": -0.62, "Sb": -0.32}, "charges_of_unlike_sites_e": {"Sb1": -0.59, "Sb2": -0.05}, "mean_basin_volumes_Å3": {"Ba": 26.7, "Ru": 21.9, "Sb": 29.9}}, "ground_state": {"method": "r²SCAN+rVV10", "program": "our DFT code", "energy_above_hull_meV_per_atom": 86, "magnetic_order": "none"}, "run_times": {"this_property": ["Our DFT code, r²SCAN+rVV10 single point with Bader charges (8 atoms, 400 k-points): 35 s on 4 vCPUs (AMD EPYC)."]}}